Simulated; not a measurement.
{"formula": "Sr3Cu2O6", "space_group": "I4/mmm", "property": "magnetic ordering temperature, exchange couplings and magnons", "method": {"name": "r²SCAN linear response, with a classical Monte Carlo", "program": "The DFT code and UppASD 6.0.2"}, "notes": ["These values belong to the calculated collinear order, which may well not be the real one, and another order would have others.", "The spins are turned slightly, with all the electrons free to relax, and the energy is mapped on E = −Σ J e·e over pairs of unit vectors, so a positive J favours parallel spins.", "The Curie–Weiss temperature is much rougher than an ordering temperature, and can have the wrong sign where couplings compete.", "A coupling's neighbours are the number of such pairs that an atom of its first site has, on average.", "An element's sites are numbered as they come in the structure.", "The remaining notes are on the crystal's structure and ground state.", "Without a U, r²SCAN can turn an insulating oxide or halide with moments into a metal.", "r²SCAN can give a metal moments that are too large, or that the real one lacks, and can choose the wrong order."], "caution": "Some of these results are doubtful; see the notes after them.", "structure": {"cell": {"a": 3.844, "c": 19.873}, "sites": [["Sr", "2a", 0, 0, 0], ["Sr", "4e", 0, 0, 0.1791], ["Cu", "4e", 0, 0, 0.401], ["O", "4e", 0, 0, 0.3035], ["O", "8g", 0, 0.5, 0.0861]], "relaxed_in": "r²SCAN", "starting_structure": "a calculated one from the Alexandria database"}, "values": {"neel_temperature_K": 122, "mean_field_temperature_K": 244, "curie_weiss_temperature_K": -238, "model_keeps_the_order": true, "magnon_bandwidth_meV": 116, "mean_spins_with_what_they_induce_μB": {"Cu": 1.46}, "chief_couplings": [{"pair": "Cu–Cu", "distance_Å": 3.84, "neighbours": 4, "spins": "opposed", "J_meV": -14.4}, {"pair": "Cu–Cu", "distance_Å": 3.94, "neighbours": 1, "spins": "opposed", "J_meV": -0.33}, {"pair": "Cu–Cu", "distance_Å": 5.44, "neighbours": 4, "spins": "parallel", "J_meV": 3.6}, {"pair": "Cu–Cu", "distance_Å": 5.5, "neighbours": 4, "spins": "parallel", "J_meV": 1.4}, {"pair": "Cu–Cu", "distance_Å": 6.59, "neighbours": 2, "spins": "opposed", "J_meV": -3.6}, {"pair": "Cu–Cu", "distance_Å": 6.59, "neighbours": 2, "spins": "parallel", "J_meV": -2.6}, {"pair": "Cu–Cu", "distance_Å": 6.71, "neighbours": 4, "spins": "opposed", "J_meV": 1.2}, {"pair": "Cu–Cu", "distance_Å": 7.69, "neighbours": 4, "spins": "parallel", "J_meV": -5.7}, {"pair": "Cu–Cu", "distance_Å": 10.87, "neighbours": 4, "spins": "parallel", "J_meV": 4.1}]}, "ground_state": {"method": "r²SCAN", "program": "dft", "energy_above_hull_meV_per_atom": 62, "magnetic_order": "antiferromagnetic"}, "notes_on_the_results": {"notes": ["An oxide or a halide without a gap is often a false metal, whose couplings can be far from the real crystal's.", "In this calculation it is a metal. The moment on O1 (0.34 μB) counts as induced, and not as a spin. Induced moments are by Hirshfeld's partitioning.", "All of one atom's couplings add up to: Cu +62.9 meV. In such a sum each counts as positive where it favours this order. The model fades them out between 12 and 24 Å, and each sum is of the faded ones, though the chief couplings are given whole. In the model, parallel spins lie 62 meV per spin above this order, with the structure held.", "In the model this order is stable against every small turn, so no spiral, canting or other order lies lower. But the DFT code, with all the couplings that its k-mesh gives and none faded out, warned that the order is unstable. So it is doubtful that the order holds, though the model keeps it.", "In one direction its order has next to no stiffness, since its layers or chains are hardly coupled or since couplings cancel, and a lone layer or chain of such spins never quite orders. So the Monte Carlo's figure is only an estimate: the temperature at which the order spreads across the finite sample that was simulated, or across one of its layers. Whether and where the real crystal orders would depend on its anisotropy and on quantum fluctuations, which are left out. Couplings that oppose this order cancel 45% of those that favour it. The Monte Carlo's figure is sensitive to errors in that share.", "The magnons are from linear spin-wave theory without anisotropy, and long waves travel at 39 km/s in the fastest direction. The long waves' speed in the slowest direction couldn't be settled. But the long waves depend too much on distant couplings for that to be given as a value. The higher magnons would be broadened by the electrons' spin flips.", "The response is on a k-mesh of 324 points, with a smearing of 0.1 eV.", "A metal's distant couplings converge slowly. In our test on 142 metals of up to 16 atoms, by the force theorem, a k-mesh 1.5 times as fine, with the couplings faded out by 36 Å, changed the mean-field temperature by a median 1%. It changed those stiffnesses and magnon speeds that we would give as values by a median 3%, and one in ten by over 14%, and it reversed the order's stability against small turns in 9 of the metals."]}, "run_times": {"this_property": ["r²SCAN single point (22 atoms, 75 k-points, spin-polarised, light settings): 8 s on 16 vCPUs (AMD EPYC).", "r²SCAN single point with exchange couplings (22 atoms, 324 k-points, spin-polarised): 12 min on 16 vCPUs (Intel Xeon).", "UppASD, classical Heisenberg Monte Carlo temperature scan with the model's ground state and spin waves (4 spins and 1,554 couplings per cell, supercells of some thousands of spins): 11 min on 2 vCPUs (AMD EPYC).", "Together these used 3.5 vCPU-hours."]}}